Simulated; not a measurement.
{"formula": "ZrC", "space_group": "Fm-3m", "property": "relaxed structure and ground state", "method": {"name": "revPBE+D3", "program": "dft", "in_general": "The crystal is relaxed with density functional theory in a plane-wave PAW code, using revPBE+D3, with spin. That is revPBE, a GGA functional, with the D3(BJ) correction for dispersion forces. DFT starts from a learned potential's guess (PET-MAD or PET-OMat) where that lies near the starting structure, and from the starting structure too where the guess goes far. A few collinear magnetic orders are tried wherever a moment survives, and the relaxation keeps the starting symmetry unless such an order lowers it. All this is at 0 K, for perfectly ordered crystals, without zero-point energy, spin–orbit coupling or a Hubbard U."}, "structure": {"cell": {"a": 4.658}, "sites": [["Zr", "4a", 0, 0, 0], ["C", "4b", 0.5, 0.5, 0.5]], "relaxed_in": "revPBE+D3", "starting_structure": "a measured one from the Crystallography Open Database", "before_relaxation": {"space_group": "Fm-3m", "cell": {"a": 4.7}, "sites": [["Zr", "4a", 0, 0, 0], ["C", "4b", 0.5, 0.5, 0.5]]}}, "values": {"volume_Å3_per_atom": 12.63, "density_g_per_cm3": 6.79, "formation_energy_eV_per_atom": -0.955, "band_gap_eV": 0.0, "magnetic_order": "none"}, "measured": ["Measured at 298 K: a = 4.700 Å (Journal of Solid State Chemistry, 2012; COD 1562921). The relaxed volume is 2.7% smaller."], "notes_on_the_results": {"notes": ["Relaxed ZrC: space group Fm-3m, 2 atoms in the primitive cell, 12.63 Å³ per atom, 6.79 g/cm³", "Neighbours: Zr has 6 C at 2.33 Å and 12 Zr at 3.29 Å [ZrC₆ octahedron]. C has 6 Zr at 2.33 Å.", "Formation energy: −0.955 eV per atom, from hcp Zr (space group P6_3/mmc) and graphite (space group P6_3/mmc).", "Magnetism: no moments. No lower state came from starting with parallel spins.", "Band gap (revPBE+D3): none, so it is a metal. Its electrons could fill whole bands, but these overlap the next by at least 1.31 eV. The density of states at the Fermi level, averaged over about 0.1 eV, is 0.14 per eV per atom."]}, "run_times": {"this_calculation": ["revPBE+D3 single point, 4 runs (2 atoms): from 1 s (7×7×7 k-mesh, spin-polarised) to 2 s (13×13×13 k-mesh, spin-polarised, light settings) on 4 vCPUs (Intel Xeon), summing to 5 s.", "revPBE+D3 relaxation, 2 runs (2 atoms): 5 s (15×15×15 k-mesh, 5 steps) and 7 s (20×20×20 k-mesh, 4 steps) on 4 vCPUs (Intel Xeon).", "revPBE+D3 single point with band energies (2 atoms, 12×12×12 k-mesh, bands at 256 k-points): 2 s on 4 vCPUs (Intel Xeon).", "s-dftd3, D3 dispersion energies at several volumes (2 atoms): 1 s on 4 vCPUs (AMD EPYC).", "Together these used 80 vCPU-seconds."]}}